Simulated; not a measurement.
{"step": "RhCl(CO)2* + H* → Rh(CO)2* + HCl*", "face": "Rh(100)", "about": "Part of a network of reactions for the thermal atomic layer deposition of Rh on itself. The slab was cut from the crystal at rev-vdW-DF2's lattice (a = 3.811 Å), and is 7.6 Å thick, with its lowest 60% of atoms held. In rev-vdW-DF2 its surface energy is 14% above that of the lowest face that was tried, (111). In rev-vdW-DF2's tests of this slab with Cl, CO and an adatom, a finer k-mesh than the energies' moved an energy of adsorption by up to 0.01 eV (0.6%), a wider cell (where the site was the same) by 0.007 eV (0.4%), and more held layers by 0.02 eV (1.1%), where the percentages are of those energies' mean size.", "method": "Plane-wave PAW DFT in our DFT code. rev-vdW-DF2 made the structures and vibrations, from starts that learned potentials proposed, and r²SCAN+rVV10, optB88-vdW and RPBE are single points on those structures. optB88-vdW is close kin to rev-vdW-DF2, so their agreement shows little, and RPBE has no dispersion, so it binds large fragments too weakly. A star marks what is adsorbed. Each fragment is alone in its cell on a clean face, where a film that grows is crowded and rough. Energies are electronic, with no zero-point energy unless they say so. The slab is Rh80, with its lowest 48 atoms held, in a cell of 1.16 nm² by 25 Å, with a dipole correction. Its k-mesh is 2×2 shifted for structures and 3×3 for energies, which are extrapolated from a Gaussian smearing of 0.2 eV. Each energy had a search for lower electronic states. rev-vdW-DF2's also tested for a magnet, and the other methods have spin only where it found one. Wavenumbers are with the slab held still, so by the reduced mass the stretch of a bond to one of its atoms is too low, by up to about half where that atom is much the lighter. Reactants and products are each at their lowest found, and apart, from runs that aren't among those timed here. For a metal complex that any cycle doses, a whole silane, H2, O2, O3 and N2O, that is only among the forms in which it lands from the gas. Atoms count as bonded within 1.22 times the sum of their covalent radii plus 0.1 Å, and hollows of different stacking aren't told apart.", "search": "The learned potential PET-MAD began 36 scans and 80 guesses with the bonds half made, and refined the lowest. DFT tried 1 of the lowest paths, and a lower one may exist. Moves between sites and conformers are taken to be faster than the step. One calculator jumped between all these structures, which is the likely cause of any warning on its trajectory's energy.", "known_errors": ["Against 15 barriers of small molecules on Ru, Rh, Ir and NiAl, derived from measurements (three are those of functionals that match molecular beams, one of them RPBE), the mean absolute error was 0.41 eV (46% of the mean size) in rev-vdW-DF2, 0.50 (55%) in r²SCAN+rVV10, 0.35 (39%) in optB88-vdW and 0.16 (18%) in RPBE. On average rev-vdW-DF2 put the 7 from the gas 0.56 eV (77%) too low, the 5 splittings on the surface 0.29 eV (31%) too low and the 3 recombinations 0.28 eV (22%) too high. In rev-vdW-DF2, 29 differences between them of over 0.2 eV (0.87 on average) were 58% off, and 86% had the right sign. So rev-vdW-DF2 missed our pass mark (0.2 eV and 25%, with differences under 50% off and 85% right in sign). RPBE met it. Trends between faces are barely tested. No measured case had a halogen, a precursor or a large ligand, or was on Mo or a silicide.", "In all 26 whole reactions that were checked against tabulated enthalpies (of metal halides, carbonyls and RuO₄), all four methods put the way from the gaseous precursor to the film too far uphill, by a mean 1.6 to 1.9 eV a molecule (47% to 57% of the mean size). Their spread doesn't show this error, and how it's shared among the steps is unknown.", "A random 162 steps were searched again on PET-MAD alone, about three times as hard and from another seed. In rev-vdW-DF2 its top was over 0.1 eV lower (about 14% of a typical barrier) in 24, and that much higher in 11. Only 10 of the lower ones were converged saddles that lead to the products, and those were at most 0.5 eV lower.", "As a test of the program alone, VASP made r²SCAN+rVV10 single points on the same structures for 1099 steps of smaller fragments without spin. Its barriers differed from our DFT code's by a mean 0.004 eV (0.6% of their mean size), and by at most 0.03."], "outcome": "On the lowest proposed path DFT couldn't converge this step's saddle, so the barrier is only an estimate, which may be too high or too low. The top is no stationary point: DFT relaxed it with its reacting coordinates held where PET-MAD's path was highest, and with springs on any other bond within the adsorbate that was about to part. ", "in_rev-vdW-DF2": {"apart": {"RhCl(CO)2*": "Rh to 4 Rh; C to 1 Rh (×2); Cl to 1 Rh", "H*": "H to 2 Rh", "Rh(CO)2*": "Rh to 4 Rh; C to 1 Rh (×2)"}, "at_the_top": {"bonds_to_the_slab_Å": {"Rh1–Rh(s)": [2.58, 2.59, 2.68, 2.69], "C2–Rh(s)": [2.03, 2.09], "Cl6–Rh(s)": [2.6]}, "own_bonds_Å": {"Rh1–C2": 2.14, "C2–O3": 1.21, "Rh1–C4": 1.87, "C4–O5": 1.16, "Cl6–H7": 1.29}, "bader_charge_e": -0.35, "bader_charges_e": {"Rh1": 0.21, "C2": 0.64, "O3": -1.1, "C4": 0.93, "O5": -1.1, "Cl6": -0.25, "H7": 0.33}, "work_function_eV": {"clean": 5.37, "with_it": 5.31}, "d_band_centre_of_the_bonded_atoms_when_clean_eV": -1.69, "largest_move_of_a_slab_atom_Å": 0.15, "wavenumbers_cm-1": "302i 32 36 43 55 93 108 114 145 153 168 217 282 303 320 352 360 454 1595 1966 2776", "structure_Å": "Rh1 0.00 0.00 1.83; C2 0.05 -2.12 1.55; O3 0.05 -2.91 2.47; C4 -0.95 1.28 2.82; O5 -1.53 2.01 3.50; Cl6 1.18 4.52 2.59; H7 0.69 5.71 2.53; Rh(s) -1.37 -1.56 0.12; Rh(s) -1.39 1.24 0.04; Rh(s) 1.37 -1.54 0.12; Rh(s) 1.39 1.21 0.03; Rh(s) 1.36 3.89 0.08"}}, "notes": ["HCl* has no energy, as it relaxed to Cl* + H*."], "run_times": ["a search for a fragment's poses with the learned potential PET-MAD (86 atoms): 1,811 s on 16 vCPUs (Intel Xeon).", "a search for a step's saddles with the learned potential PET-MAD (87 atoms): 1,926 s on 16 vCPUs (Intel Xeon).", "rev-vdW-DF2 search for a saddle and its ends in our DFT code, with the learned potential PET-MAD choosing the steps (87 atoms): 2,577 s on 16 vCPUs (Intel Xeon).", "rev-vdW-DF2 relaxation of a slab in our DFT code (80 atoms): 67 s on 16 vCPUs (Intel Xeon).", "rev-vdW-DF2 single point on a slab in our DFT code, with a search for lower electronic states, 3 runs (80 to 87 atoms): 36 to 620 s each on 16 vCPUs (AMD EPYC, Intel Xeon).", "r²SCAN+rVV10 single point on a slab in our DFT code, with a search for lower electronic states, 2 runs (80 to 87 atoms): 157 to 245 s each on 16 vCPUs (AMD EPYC).", "optB88-vdW single point on a slab in our DFT code, with a search for lower electronic states, 2 runs (80 to 87 atoms): 129 to 150 s each on 16 vCPUs (Intel Xeon).", "RPBE single point on a slab in our DFT code, with a search for lower electronic states, 2 runs (80 to 87 atoms): 127 to 153 s each on 16 vCPUs (Intel Xeon).", "rev-vdW-DF2 force constants of an adsorbate by finite differences in our DFT code, 2 runs (87 atoms): 1,300 to 1,544 s each on 16 vCPUs (Intel Xeon)."]}